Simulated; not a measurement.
{"formula": "ScRhO3", "space_group": "Cmcm", "property": "Bader charges", "method": {"name": "r²SCAN, with Bader's analysis of the density", "program": "our DFT code", "known_error": "In our tests on over 100 crystals, our DFT code's and VASP's mean charges of an element differed by 0.01 e in the median, and by about 0.3 e at most, in perchlorates, where our DFT code's match a calculation with all the electrons."}, "notes": ["A Bader charge is not an oxidation state: in a salt it's usually smaller, and in an alloy it also counts how the atoms share the space.", "Our own script averages the atoms' charges, and gives any maximum of the density on a bond between two like atoms of a non-metal or metalloid to those atoms.", "The remaining notes are on the crystal's structure and ground state.", "In our tests on compounds of Rh, Ir, Pd, Pt or Au with oxygen or a halogen, the gap in r²SCAN was typically 30 to 50% narrower than HSE06's, which may itself be too wide."], "caution": "The crystal's structure or ground state is in some doubt; see the notes after the results.", "structure": {"cell": {"a": 3.039, "b": 9.497, "c": 6.979}, "sites": [["Sc", "4c", 0, 0.2472, 0.25], ["Rh", "4a", 0, 0, 0], ["O", "4c", 0, 0.8968, 0.25], ["O", "8f", 0, 0.3586, 0.5549]], "relaxed_in": "r²SCAN", "starting_structure": "a calculated one from the Alexandria database"}, "values": {"mean_charges_e": {"Sc": 2.08, "Rh": 1.32, "O": -1.14}, "mean_basin_volumes_Å3": {"Sc": 8.2, "Rh": 11.6, "O": 10.2}}, "ground_state": {"method": "r²SCAN", "program": "our DFT code", "energy_above_hull_meV_per_atom": 42, "magnetic_order": "none"}, "notes_on_the_results": {"notes": ["The remaining notes are on the crystal's structure and ground state.", "Another structure of this formula, one from the Materials Project in space group P2_1/c, lies 40 meV per atom below the crystal."]}, "run_times": {"this_property": ["Our DFT code, r²SCAN single point with Bader charges (10 atoms, 384 k-points): 16 s on 4 vCPUs (Intel Xeon)."]}}